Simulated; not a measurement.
{"title": "GaBr leaving (*Sb)₂(*SbBr)GaBr, on bare GaSb(110) (after 1 Br₂)", "sort": "desorption of a product", "process": "chemical etching, by neutral molecules or atoms in a vacuum, with no ions, light or solvent", "equation": "(*Sb)₂(*SbBr)GaBr → the surface without it + GaBr(g)", "notation": "A star marks an atom that is bound to the rest of the solid, a dot a dangling bond, and (g) one molecule or atom in the gas.", "surface": "bare GaSb(110). The surface had already been through *Ga + *Sb + Br₂(g) → *Ga–Br + *Sb–Br. Each earlier step gave the lowest such product that a search found, whatever its barrier.", "series": [{"series": "A surface atom desorbs with its end groups (the earlier steps: 1 × Br₂ on one cation; what leaves with it: Br)", "what_changes": "the surface and its site", "here": "bare GaSb(110); Ga"}, {"series": "A surface atom desorbs with its end groups (the surface: bare GaSb(110); the earlier steps: 1 × X₂ on one Ga; what leaves with it: X; the atom: Ga)", "what_changes": "the halogen X", "here": "Br"}], "method": {"slab": "The slab was cut from the bulk crystal, with 5 atomic layers and a bare, relaxed back. The lowest 2 are held. For this record DFT relaxed all but the 24 held atoms of the slab's 62 (Ga₃₀Sb₃₀Br₂), in a periodic cell of 12.95 by 12.21 Å at 90° (1.58 nm²) that is 25 Å high.", "dft": "Plane-wave PAW DFT, with a cutoff of 510 eV (around which the plane waves fade out), a 2×2 mesh of k-points shifted from Γ by 0.5 and 0.5 of a step, Gaussian smearing of 0.01 eV and a dipole correction. Each gas is one molecule in a box, at the same cutoff. Structures were converged on r²SCAN+rVV10's own forces, to 0.03 eV/Å unless a doubt says otherwise, by our optimiser, in which a learned potential only chooses the next point. Each energy is then a single point with a search for lower electronic states, magnetic ones included. The values in HSE06-D3(BJ), rev-vdW-DF2 and RPBE are such single points on r²SCAN+rVV10's structures, and not those methods' own minima or saddles. RPBE has no dispersion term, so can put a state that dispersion binds, as it does a large adsorbed molecule, far too high.", "search": "Paths were searched with the potential PET-MAD (PET-MAD-S 1.6, learned from r²SCAN without spin), with D3(BJ) added. From 1 choice of reacting atoms it relaxed 95 poses with the bonds half made, tried to climb from 3 of them to saddles, and drove the bonds from 10 other starts, and found 11 paths, repeats included. 4 of the lowest paths were then tried in DFT. The record gives the lowest, preferring those without side reactions. Each saddle has a negative curvature in DFT, and was followed down on both sides. A lower path, or another reaction altogether, may exist. Beside those counts, a second search from 21 new starts, with another learned potential, offered DFT two further paths. The lowest product was also sought by a second search, from new starts.", "zero_point_terms": "They are harmonic, from the vibrations of 13 atoms at and around the reacting bonds, with all the others held."}, "known_errors": ["This sort of step hasn't been checked against measurements. Where 17 saddles from the same search were set against experiments, mostly for small molecules on silicon and metals, r²SCAN+rVV10's energy from the gas was off by 0.38 eV on average (70% of their mean size), and too low in 16.", "In a random 44 steps with a whole barrier, a harder search from another seed moved that by a mean 0.04 eV (3%), and lowered no highest saddle by over 0.05 eV, but in two it found only a barrier 0.3 or 0.5 eV (5 or 48%) higher. Of eight with a partial or stray path, it lowered one by 1.05 eV (75% of those barriers' mean). Of 11 with no barrier, it gave a saddle in one. ", "Energies are electronic ones, extrapolated to no smearing, with no zero-point, thermal or entropy terms and no spin–orbit coupling. They hold for this slab and coverage, and the slab's size wasn't varied for this case.", "A surface that earlier steps prepared may not be in its lowest form. "], "reacting_bonds": {"mechanism_searched": "The reacting Ga atom and its Br are drawn away from every atom that holds them. They may rest on others before they desorb.", "site_and_mechanism": "directly", "bonds_to_break": ["Ga49–Sb43", "Ga49–Sb55", "Ga49–Sb59"]}, "outcome": "One saddle was found on the path. The step's largest rise is from the surface before the step to the products apart. The group first moves to another site (Ga49–Ga53 and Ga49–Sb60 formed), so the saddles are those of that move, and not of its leaving.", "values": [{"quantity": "barrier, for a move to another site", "definition": "The energy of the saddle less that of the surface before the step.", "eV": {"r²SCAN+rVV10": 1.77, "HSE06-D3(BJ)": 1.92, "rev-vdW-DF2": 1.27, "RPBE": 1.33}, "agreement": "The slab's 3 methods with dispersion span 0.65 eV, or 37% of r²SCAN+rVV10's value.", "zero_point_term_to_add_eV": {"r²SCAN+rVV10": -0.03}}, {"quantity": "reverse barrier, for a move to another site", "definition": "The energy of the saddle less that of the path's end.", "eV": {"r²SCAN+rVV10": 0.82, "HSE06-D3(BJ)": 0.81, "rev-vdW-DF2": 0.67, "RPBE": 0.89}, "agreement": "The slab's 3 methods with dispersion span 0.15 eV, or 18% of r²SCAN+rVV10's value.", "zero_point_term_to_add_eV": {"r²SCAN+rVV10": -0.01}}, {"quantity": "largest rise", "definition": "Each method's own largest rise from one state to a later one, between the reactants and the products, among the states that it calculated. In r²SCAN+rVV10 it's from the surface before the step to the products apart.", "eV": {"r²SCAN+rVV10": 2.07, "HSE06-D3(BJ)": 2.31, "rev-vdW-DF2": 1.43, "RPBE": 1.33}, "agreement": "The slab's 3 methods with dispersion span 0.88 eV, or 43% of r²SCAN+rVV10's value.", "zero_point_term_to_add_eV": {"r²SCAN+rVV10": -0.04}}, {"quantity": "reaction energy", "definition": "The energy of the products apart less that of the surface before the step. It's negative where the step releases energy. The surface after is the lowest of 2 relaxed forms.", "eV": {"r²SCAN+rVV10": 2.07, "HSE06-D3(BJ)": 2.31, "rev-vdW-DF2": 1.43, "RPBE": 0.87}, "agreement": "The slab's 3 methods with dispersion agree on the sign, and span 0.88 eV, or 43% of r²SCAN+rVV10's value. RPBE, without dispersion, has the same sign as r²SCAN+rVV10.", "zero_point_term_to_add_eV": {"r²SCAN+rVV10": -0.04}}, {"quantity": "reaction energy before anything leaves, for a move to another site", "definition": "The energy of the path's end less that of the surface before the step.", "eV": {"r²SCAN+rVV10": 0.95, "HSE06-D3(BJ)": 1.11, "rev-vdW-DF2": 0.6, "RPBE": 0.44}, "agreement": "The slab's 3 methods with dispersion agree on the sign, and span 0.51 eV, or 54% of r²SCAN+rVV10's value. RPBE, without dispersion, has the same sign as r²SCAN+rVV10.", "zero_point_term_to_add_eV": {"r²SCAN+rVV10": -0.02}}, {"quantity": "desorption energy of what leaves", "definition": "The energy of the products apart less that of the path's end. It includes the surface's relaxation afterwards, and no barrier to it was searched for.", "eV": {"r²SCAN+rVV10": 1.12, "HSE06-D3(BJ)": 1.2, "rev-vdW-DF2": 0.83, "RPBE": 0.43}, "agreement": "The slab's 3 methods with dispersion agree on the sign, and span 0.37 eV, or 33% of r²SCAN+rVV10's value. RPBE, without dispersion, has the same sign as r²SCAN+rVV10.", "zero_point_term_to_add_eV": {"r²SCAN+rVV10": -0.02}}], "notes": ["A separate search over sites and conformers found no product of this equation alone that lies more than 0.05 eV below this path's."], "states": {"about": "All of these are r²SCAN+rVV10's, unless a key names another method. An atom's number is its place in the cell, and a bonded neighbour is any atom within about 1.3 times the sum of the covalent radii, which at a saddle can be a mere contact. Energies count from the surface before the step, with any arriving gas far away. An imaginary wavenumber is from DFT's curvature along a direction that the optimiser's model gave, so its size is a lower limit. Atoms' moments are Hirshfeld's. A slab's gap and edges are those of the whole thin slab at its k-points, surface states and underside included, so they aren't the material's own. Those points omit Γ, so they can overstate even the slab's gap, and serve only to compare states. Where a molecule has no bound empty level, its LUMO is a state of its box. The dipole is the whole cell's, and is positive where its positive end is on top.", "in_order": [{"state": "the surface before the step", "is": "a minimum", "energy_eV": 0.0, "lengths_Å": {"Ga49–Sb43": 2.66, "Ga49–Sb55": 2.75, "Ga49–Sb59": 2.62}, "bonded_neighbours_Å": {"Sb43": "Ga28 2.63, Ga39 2.65, Ga49 2.66, Ga37 2.66", "Ga49": "Br61 2.34, Sb59 2.62, Sb43 2.66, Sb55 2.75", "Sb55": "Br62 2.55, Ga51 2.65, Ga40 2.65, Ga49 2.75", "Sb59": "Ga53 2.61, Ga49 2.62, Ga38 2.66"}, "bader_charges_e": {"Sb43": -0.36, "Ga49": 0.63, "Sb55": 0.13, "Sb59": -0.23}, "gap_eV": {"r²SCAN+rVV10": 1.31, "HSE06-D3(BJ)": 1.65}, "band_edges_from_the_vacuum_eV": {"r²SCAN+rVV10": {"highest_filled": -5.48, "lowest_empty": -4.18}, "HSE06-D3(BJ)": {"highest_filled": -5.62, "lowest_empty": -3.97}}, "dipole_e_Å": -0.32}, {"state": "the path's start", "is": "a minimum", "energy_eV": 0.0, "lengths_Å": {"Ga49–Sb43": 2.66, "Ga49–Sb55": 2.75, "Ga49–Sb59": 2.62}}, {"state": "the saddle", "is": "a saddle", "energy_eV": 1.77, "lengths_Å": {"Ga49–Sb43": 3.35, "Ga49–Sb55": 5.16, "Ga49–Sb59": 2.94}, "imaginary_wavenumber_per_cm": 87, "bonded_neighbours_Å": {"Sb43": "Ga28 2.64, Ga37 2.68, Ga39 2.74, Sb59 3.50", "Ga49": "Br61 2.38, Sb60 2.89, Sb59 2.94", "Sb55": "Br62 2.60, Ga51 2.63, Ga40 2.67", "Sb59": "Ga53 2.62, Ga38 2.72, Ga49 2.94, Sb43 3.50"}, "bader_charges_e": {"Sb43": -0.33, "Ga49": 0.51, "Sb55": 0.26, "Sb59": -0.06}, "moments_muB": {"cell": 0.0}, "gap_eV": {"r²SCAN+rVV10": 0.31, "HSE06-D3(BJ)": 0.55}, "dipole_e_Å": -0.26, "other_bonds_since_the_reactants": "Ga49–Sb60 formed"}, {"state": "the path's end", "is": "a minimum", "energy_eV": 0.95, "lengths_Å": {"Ga49–Sb43": 4.59, "Ga49–Sb55": 7.09, "Ga49–Sb59": 3.71}, "bonded_neighbours_Å": {"Sb43": "Ga28 2.63, Ga37 2.66, Ga39 2.78, Sb59 2.98", "Ga49": "Br61 2.31, Ga53 2.53, Sb60 2.85", "Sb55": "Ga51 2.65, Ga40 2.68, Br62 2.67", "Sb59": "Ga38 2.73, Ga53 2.73, Sb43 2.98"}, "bader_charges_e": {"Sb43": -0.29, "Ga49": 0.56, "Sb55": 0.2, "Sb59": -0.12}, "gap_eV": {"r²SCAN+rVV10": 1.15, "HSE06-D3(BJ)": 1.47}, "dipole_e_Å": -0.33, "other_bonds_since_the_reactants": "Sb43–Sb59, Ga49–Ga53, Ga49–Sb60 and Ga52–Br62 formed"}, {"state": "the surface after the step", "is": "a minimum", "bonded_neighbours_Å": {"Sb43": "Ga28 2.64, Ga37 2.66, Ga39 2.80, Sb59 3.00", "Sb55": "Ga51 2.64, Ga40 2.68, Br62 2.64", "Sb59": "Ga53 2.64, Ga38 2.74, Sb43 3.00"}, "bader_charges_e": {"Sb43": -0.29, "Sb55": 0.19, "Sb59": -0.11}, "gap_eV": {"r²SCAN+rVV10": 1.11, "HSE06-D3(BJ)": 1.42}, "band_edges_from_the_vacuum_eV": {"r²SCAN+rVV10": {"highest_filled": -5.22, "lowest_empty": -4.12}, "HSE06-D3(BJ)": {"highest_filled": -5.35, "lowest_empty": -3.93}}, "dipole_e_Å": -0.07, "other_bonds_since_the_reactants": "Sb43–Sb59 formed"}, {"state": "the leaving gas", "is": "a molecule of GaBr", "bonded_neighbours_Å": {"Ga49": "Br61 2.36"}, "bader_charges_e": {"Ga49": 0.59}, "homo_lumo_gap_eV": {"r²SCAN+rVV10": 4.38, "HSE06-D3(BJ)": 4.86}}]}, "structures": {"about": "Positions in Å of the reacting groups and the atoms that hold them, with the vacuum along +z. The minima and saddles are r²SCAN+rVV10's. The slab is periodic in its plane, so two bonded atoms may be printed a cell apart.", "the path's start": "Ga28 4.29 3.01 10.60; Ga37 2.18 -0.06 12.85; Ga38 2.15 6.00 12.84; Ga39 6.43 -0.06 12.87; Ga40 6.46 6.11 12.63; Sb43 4.31 1.53 12.77; Ga49 4.04 3.08 14.91; Ga51 8.85 3.42 14.43; Ga53 0.03 3.50 14.47; Sb55 6.43 4.45 14.70; Sb59 2.13 4.85 15.23; Sb60 2.15 -1.35 15.19; Br61 4.31 1.72 16.80; Br62 6.63 6.28 16.46", "the saddle": "Ga28 4.29 2.99 10.62; Ga37 2.22 0.05 12.69; Ga38 2.30 5.85 12.80; Ga39 6.36 0.07 12.92; Ga40 6.55 5.99 12.75; Sb43 4.23 1.80 12.98; Ga49 2.50 1.33 15.82; Ga51 8.76 3.55 14.44; Ga53 -0.03 3.46 14.39; Sb55 6.41 4.59 15.02; Sb59 2.45 4.12 14.89; Sb60 2.20 -1.42 14.97; Br61 4.48 1.27 17.14; Br62 7.34 6.67 16.29", "the path's end": "Ga28 4.29 3.04 10.57; Ga37 2.08 -0.03 12.61; Ga38 2.34 5.78 12.85; Ga39 6.35 0.13 12.99; Ga40 6.61 6.11 12.77; Sb43 4.07 1.72 12.84; Ga49 1.03 1.03 16.21; Ga51 9.07 3.61 14.49; Ga53 0.34 2.91 14.67; Sb55 6.87 4.92 15.16; Sb59 2.93 3.80 14.63; Sb60 2.03 -1.33 14.95; Br61 1.75 0.93 18.40; Br62 8.00 7.06 16.26"}, "run_times": ["search for the lowest product with the learned potential PET-MAD and D3(BJ), 2 runs (62 atoms): 81 to 124 s each on 16 vCPUs (AMD EPYC).", "r²SCAN+rVV10 relaxation, with the learned potential PET-MAD choosing the steps, 7 runs (60 to 62 atoms): 66 to 336 s each on 16 vCPUs (AMD EPYC, Intel Xeon).", "r²SCAN+rVV10 single point, with a search for lower electronic states, 11 runs (60 to 62 atoms): 93 to 926 s each on 16 vCPUs (AMD EPYC, AMD EPYC 9755, Intel Xeon).", "r²SCAN+rVV10 relaxation of a molecule in the DFT code, with the learned potential PET-MAD choosing the steps, 2 runs (2 atoms): 9 to 24 s each on 8 vCPUs (AMD EPYC, Intel Xeon).", "r²SCAN+rVV10 single point of a molecule in the DFT code, with a search for lower electronic states, 2 runs (2 atoms): 12 to 20 s each on 8 vCPUs (AMD EPYC, AMD EPYC 9755).", "relaxations with the learned potential PET-MAD and D3(BJ) (62 atoms): 63 s on 8 vCPUs (AMD EPYC).", "search for the step's paths with the learned potential PET-MAD and D3(BJ) (62 atoms): 989 s on 16 vCPUs (Intel Xeon).", "starts for a second search with the learned potential PET-MAD and D3(BJ) (62 atoms): 74 s on 8 vCPUs (AMD EPYC).", "searches for saddles and their ends with a learned potential, and not DFT (62 atoms): 17 s on one shared H100.", "single points on a second search's paths with the learned potential PET-MAD and D3(BJ) (62 atoms): 37 s on 4 vCPUs (AMD EPYC).", "r²SCAN+rVV10 search for saddles and their ends in the DFT code, with the learned potential PET-MAD choosing the steps (62 atoms): 4,206 s on 16 vCPUs (AMD EPYC).", "first guesses at the step's saddles with the learned potential PET-MAD and D3(BJ) (62 atoms): 87 s on 16 vCPUs (AMD EPYC).", "relaxations with a learned potential, and not DFT (60 atoms): 9 s on one shared H100.", "checks of the proposed structures with the learned potential PET-MAD and D3(BJ) (62 atoms): 22 s on 8 vCPUs (Intel Xeon).", "rev-vdW-DF2 single point of a molecule in the DFT code, with a search for lower electronic states (2 atoms): 29 s on 8 vCPUs (Intel Xeon).", "RPBE single point of a molecule in the DFT code, with a search for lower electronic states (2 atoms): 20 s on 8 vCPUs (Intel Xeon).", "HSE06-D3(BJ) single point of a molecule in the DFT code, with a search for lower electronic states (2 atoms): 29 s on 8 vCPUs (Intel Xeon).", "rev-vdW-DF2 single point, with a search for lower electronic states (62 atoms): 69 s on 16 vCPUs (AMD EPYC).", "RPBE single point, with a search for lower electronic states (62 atoms): 120 s on 16 vCPUs (Intel Xeon).", "HSE06-D3(BJ) single point, with a search for lower electronic states (62 atoms): 21 s on one H100.", "rev-vdW-DF2 single points on 3 structures in the DFT code, with a search for lower electronic states (62 atoms): 884 s on 16 vCPUs (Intel Xeon).", "RPBE single points on 3 structures in the DFT code, with a search for lower electronic states (62 atoms): 348 s on 16 vCPUs (Intel Xeon).", "HSE06-D3(BJ) single points on 3 structures in the DFT code, with a search for lower electronic states (62 atoms): 69 s on one H100.", "r²SCAN+rVV10 force constants by finite differences in the DFT code, 4 runs (60 to 62 atoms): 1,801 to 12,397 s each on 16 vCPUs (AMD EPYC, Intel Xeon).", "r²SCAN+rVV10 force constants by finite differences in the DFT code (2 atoms): 55 s on 8 vCPUs (Intel Xeon)."]}